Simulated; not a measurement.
{"step": "Si–C + H₂O → Si–OH + H–C", "site": "a vacancy of O", "place": "0.4 Å into the amorphous SiO₂ from interface 2, the C face, (000-1), of 4H-SiC under SiO₂", "stack": "SiO₂ on the polar faces of 4H-SiC", "series": ["the reactions of one O vacancy (at O256, a vacancy of O) in a stack of SiO₂ on the polar faces of 4H-SiC, by the reagent", "the step Si–C + H₂O → Si–OH + H–C, at the O vacancy of amorphous SiO₂ in a stack of SiO₂ on the polar faces of 4H-SiC, by its depth at interface 2, the C face, (000-1), of 4H-SiC under SiO₂"], "model": "The clean cell has 282 atoms and is 11.1 × 11.1 Å in the plane. It repeats 15 Å of 4H-SiC and 11 Å of amorphous SiO₂, with no vacuum. In the plane the 4H-SiC has r²SCAN's lattice constant (a = 3.078 Å). The film is one small, fully bonded network of about 2.2 g/cm³, which stands in for the glass. Interface 1 has 11 Si–O bonds to the film, with one C adatom on three Si. Interface 2 has eight C–Si and three C–O bonds to the film. The cell is one of 48 networks that were annealed by switching bonds under a model of springs, with eight H atoms on chosen sorts of site. The learned potential PET-MAD relaxed the lowest, and r²SCAN chose among eight for a low energy, a clean gap, a small field in the channel and a usual density. The cell was aged until 47 anneals and pushes with PET-MAD proposed nothing that r²SCAN put 0.01 eV lower. r²SCAN then relaxed its atoms and its period. A real interface has many local structures, and this is only one.", "method": "Plane-wave PAW DFT in our DFT code, with waves that fade out about a cutoff of 510 eV and end at 561, the one k-point (¼, ¼, ¼) and 0.01 eV of Gaussian smearing. A model of springs sketched routes for this step, with its possible partners and the sides from which they meet. A learned potential followed those, and proposed 3 routes. The meta-GGA r²SCAN took a single point at each one's top, and relaxed the ends of each, with all atoms free in a fixed lattice. It ran a climbing-image nudged elastic band of five inner images on 3 of them, and the one with about the lowest top is given, with a preference for the named bonds and for low ends. The screened hybrid HSE06 then relaxed that route's ends and band again. The values in the double range-separated hybrid HISS are single points on HSE06's structures. The values in r²SCAN+rVV10 and the GGA RPBE are single points on r²SCAN's structures. The periodic images of each stage's fitted dipole are removed by this study's own model of layered dielectrics. Every functional's start, top and end were solved with a search for lower electronic states. This is one step at one site of one model, and another mechanism can be lower. The energies have no vibrations, tunnelling or temperature.", "known_errors": "Against 10 measured activation energies of H₂'s reaction with dangling bonds and of the H's loss, with zero-point terms, HSE06 was 0.35 eV off on average (16% of their size). That missed our marks, but beat predicting no change between like cases. The others' mean misses were: HISS 0.36 eV (17%), r²SCAN 0.39 eV (18%). At the Si and Ge of a channel, its barriers counted from H₂ in the gas were on average 0.33 eV too low (21%), and its energies to free an H atom 0.48 eV too high (18%). Some of the measured barriers count from H₂ dissolved in the oxide, which could move that first error by 0.1 eV (6%) either way. Those are all in Si, SiGe, SiC or SiO₂, and no other material's, passivant's or step's energy was checked. In 162 cases drawn at random, a wider search from another seed found a top over 0.1 eV lower in r²SCAN for 11, by up to 1.05 eV (65% of its barrier). In 124 cases, VASP's r²SCAN barrier on the same structures differed by 0.01 eV on average (0.9%). A site alone was relaxed once from the clean stack's structure, with no search for lower forms. ", "notes": ["In r²SCAN the top is that of the reactants' approach, and O283–H285 breaks between later images, so no rates are given."], "conventions": "The reaction energy is the end's less the start's. Each is this route's own local minimum, with the reactants or the products side by side, and their lowest form can lie well under it. Atoms keep their numbers in the clean stack, but for added ones and the site's own H, which follow those, and z runs across the layers. Each near atom is given in one periodic image, so a bond may cross the cell's edge. An IAO charge is an atom's charge in our DFT code's intrinsic atomic orbitals.", "bonds_in_HSE06": {"broken": ["C3–Si214", "O283–H285"], "formed": ["C3–H285", "Si214–O283"]}, "barrier_eV": {"HSE06": 0.19, "HISS": 0.19, "r²SCAN": 0.22, "r²SCAN+rVV10": 0.21, "RPBE": 0.18}, "reverse_barrier_eV": {"HSE06": 3.04, "HISS": 3.18, "r²SCAN": 3.13, "r²SCAN+rVV10": 3.1, "RPBE": 3.12}, "reaction_energy_eV": {"HSE06": -2.85, "HISS": -2.99, "r²SCAN": -2.92, "r²SCAN+rVV10": -2.9, "RPBE": -2.94}, "eV over the neutral site alone and H₂O in the gas": {"start": {"HSE06": 1.16, "HISS": 1.04, "r²SCAN": 0.98, "r²SCAN+rVV10": 0.75, "RPBE": 1.86}, "top": {"HSE06": 1.35, "HISS": 1.23, "r²SCAN": 1.19, "r²SCAN+rVV10": 0.96, "RPBE": 2.04}, "end": {"HSE06": -1.69, "HISS": -1.95, "r²SCAN": -1.94, "r²SCAN+rVV10": -2.15, "RPBE": -1.08}}, "agreement_of_the_functionals": {"spread_of_the_barrier": "0.04 eV, or 21% of HSE06's barrier", "all_give_the_reaction_energy_one_sign": true}, "paths": {"HSE06": {"distance_along_it_angstrom": [0.0, 1.37, 2.75, 3.86, 5.11, 6.49, 7.66], "uncorrected_energy_eV": [0.0, 0.19, -0.25, -0.26, -0.6, -1.16, -2.85], "lengths_angstrom": {"C3–Si214": [2.03, 2.03, 2.1, 2.12, 2.18, 2.97, 3.32], "C3–H285": [3.61, 3.31, 3.49, 2.97, 2.32, 1.47, 1.08], "Si214–O283": [3.28, 2.62, 1.91, 1.93, 1.85, 1.71, 1.63], "O283–H285": [0.97, 0.97, 1.02, 0.97, 0.96, 1.17, 1.89]}}, "r²SCAN": {"distance_along_it_angstrom": [0.0, 1.58, 2.61, 3.58, 4.45, 5.53, 6.43], "uncorrected_energy_eV": [0.0, 0.22, -0.16, -0.58, -0.6, -2.22, -2.92], "lengths_angstrom": {"C3–Si214": [2.03, 2.04, 2.07, 2.18, 2.64, 3.08, 3.33], "C3–H285": [3.54, 2.85, 2.74, 2.39, 2.02, 1.16, 1.09], "Si214–O283": [3.25, 2.81, 2.18, 1.86, 1.79, 1.66, 1.64], "O283–H285": [0.97, 0.96, 0.97, 0.97, 0.98, 1.5, 1.89]}}}, "hydrogen's_vibrations_in_r²SCAN": {"moving_atoms_with_all_others_held": ["H285"], "harmonic_modes_per_cm": {"start": [693, 1207, 3441], "top": [510, 1134, 3753], "end": [900, 1032, 3029]}, "note": "The top's unstable mode needs atoms that are held here, so it isn't among these, and the top's zero-point term keeps a mode too many.", "zero_point_energy_to_add_eV": {"barrier": {"H": 0.003, "D": 0.002}, "reverse_barrier": {"H": 0.027, "D": 0.019}, "reaction_energy": {"H": -0.024, "D": -0.017}}}, "rates": {"about": "Estimates as (kT/h) exp(−barrier/kT), with any zero-point term above, and with no entropy or tunnelling. They are for atoms that already lie as at that end, so the supply of a reactant isn't in them. A barrier under 0.15 eV has none, nor has a path with no top between its ends, or an end that is held or that lies over a dip. The isotope ratio is from the harmonic partition functions of the modes above. An error of 0.1 eV is a factor of 18 at 125 °C, and of 6 at 400 °C.", "forward at 125 °C": {"log10_per_second": {"HSE06": 10.5, "HISS": 10.5}, "spread_in_decades": 0.0, "rate_over_that_with_D_for_every_moving_H": 0.9}, "forward at 400 °C": {"log10_per_second": {"HSE06": 11.7, "HISS": 11.7}, "spread_in_decades": 0.0, "rate_over_that_with_D_for_every_moving_H": 0.9}, "reverse at 125 °C": {"log10_per_second": {"HSE06": -25.9, "HISS": -27.7}, "spread_in_decades": 1.8, "rate_over_that_with_D_for_every_moving_H": 0.7}, "reverse at 400 °C": {"log10_per_second": {"HSE06": -9.8, "HISS": -10.9}, "spread_in_decades": 1.1, "rate_over_that_with_D_for_every_moving_H": 0.8}}, "electrons_in_HSE06": {"gap of 4H-SiC, eV": 3.13, "start": {"iao_charges": {"O283": -0.79, "H284": 0.38, "H285": 0.38, "C3": -1.04, "Si214": 1.62}}, "top": {"iao_charges": {"O283": -0.78, "H284": 0.39, "H285": 0.37, "C3": -1.03, "Si214": 1.61}}, "end": {"iao_charges": {"O283": -0.88, "H284": 0.39, "H285": 0.22, "C3": -1.01, "Si214": 1.79}}}, "ends_in_HSE06": {"start": [{"atom": "O283", "bonds_angstrom": {"H285": 0.966, "H284": 0.967}, "bond_angles_degrees": [104.4]}, {"atom": "H284", "bonds_angstrom": {"O283": 0.967}}, {"atom": "H285", "bonds_angstrom": {"O283": 0.966}}, {"atom": "C3", "bonds_angstrom": {"Si18": 1.901, "Si17": 1.911, "Si20": 1.971, "Si214": 2.026}, "bond_angles_degrees": [93.8, 102.5, 104.3, 105.3, 107.4, 139.9]}, {"atom": "Si214", "bonds_angstrom": {"O261": 1.614, "O271": 1.641, "O242": 1.663, "C3": 2.026}, "bond_angles_degrees": [101.3, 102.8, 103.3, 104.1, 121.1, 121.2]}], "end": [{"atom": "O283", "bonds_angstrom": {"H284": 0.981, "Si214": 1.635}, "bond_angles_degrees": [112.6]}, {"atom": "H284", "bonds_angstrom": {"O283": 0.981}}, {"atom": "H285", "bonds_angstrom": {"C3": 1.085}}, {"atom": "C3", "bonds_angstrom": {"H285": 1.085, "Si20": 1.839, "Si18": 1.844, "Si17": 1.871}, "bond_angles_degrees": [100.7, 106.9, 108.2, 111.7, 113.3, 115.0]}, {"atom": "Si214", "bonds_angstrom": {"O271": 1.618, "O261": 1.629, "O283": 1.635, "O242": 1.66}, "bond_angles_degrees": [98.2, 100.8, 104.1, 108.4, 119.5, 127.4]}]}, "near_atoms_in_HSE06_angstrom": {"start": {"H285": [0.14, -0.54, -0.03], "O283": [0.72, -0.74, 0.71], "H284": [1.2, -1.54, 0.43], "O260": [-0.04, 0.02, -1.45], "Si212": [1.27, 1.0, -1.69], "O261": [-1.22, 2.3, -0.11], "O275": [2.2, 1.2, -0.38], "Si214": [-1.63, 1.49, 1.23], "O242": [-2.27, 0.07, 0.66], "H187": [0.46, -1.41, 2.16], "Si216": [-1.01, -0.72, -2.53], "O246": [-1.81, -2.43, 0.67], "C3": [-0.44, 1.52, 2.87], "Si201": [-2.66, -1.3, 1.47], "Si208": [-0.17, 3.27, -0.86], "Si195": [3.17, 0.77, 0.87], "O266": [2.21, -2.85, 0.72], "C2": [0.58, -1.43, 3.25], "O273": [0.87, 3.58, 0.33], "O255": [3.62, -0.71, 0.53], "Si17": [-0.7, -0.18, 3.71], "C13": [-2.38, -0.76, 3.21], "O271": [-2.94, 2.3, 1.77], "Si20": [1.38, 2.05, 3.4], "O251": [-0.01, -4.25, 0.71], "Si213": [3.65, -2.19, 1.12], "Si206": [1.48, -4.17, 1.3], "Si18": [-1.52, 2.78, 3.78], "H185": [-1.13, 4.45, 2.07], "C14": [-3.21, 2.28, 3.19], "C4": [-1.1, 4.49, 3.16], "C32": [-0.68, -0.15, 5.6], "C35": [1.43, 2.05, 5.41], "C33": [-1.52, 2.79, 5.63]}, "top, those over 0.1 Å from the start": {"H285": [0.0, 0.0, 0.0], "O283": [0.25, -0.31, 0.89], "H284": [0.35, -1.24, 0.65], "O260": [0.06, -0.07, -1.5], "O261": [-1.17, 2.21, -0.11], "O242": [-2.46, 0.12, 0.67], "H187": [0.57, -1.56, 2.19], "O266": [2.11, -2.76, 0.75]}, "end, those over 0.1 Å from the start": {"H285": [-0.22, 1.7, 2.11], "O283": [-0.94, 0.42, 0.92], "H284": [-0.58, -0.04, 0.13], "O260": [0.02, -0.32, -1.29], "Si212": [1.2, 0.82, -1.54], "O261": [-1.8, 2.35, -0.54], "O275": [2.03, 1.06, -0.18], "Si214": [-2.28, 1.29, 0.59], "O242": [-3.34, 0.02, 0.4], "H187": [0.52, -1.4, 1.99], "Si216": [-0.96, -0.89, -2.49], "O246": [-1.99, -2.33, 0.64], "C3": [-0.25, 1.62, 3.2], "Si201": [-2.98, -1.26, 1.38], "Si208": [-0.4, 3.15, -0.88], "C2": [0.57, -1.38, 3.08], "O273": [0.55, 3.37, 0.44], "C13": [-2.44, -0.71, 3.09], "Si20": [1.47, 2.1, 3.62], "O251": [-0.11, -4.1, 0.67], "Si206": [1.39, -4.17, 1.25], "C35": [1.48, 2.09, 5.53]}}, "other_routes_in_r²SCAN": ["Its top lies 0.79 eV under the given one's, and in it Si214–O283 doesn't change as named.", "It came to the given one's energies again."], "run_times": ["r²SCAN relaxation in our DFT code (282 atoms): 48 s on 16 vCPUs (AMD EPYC).", "r²SCAN single point with a search for lower states in our DFT code, 5 runs (281 to 284 atoms): 100 to 208 s each on 16 vCPUs (AMD EPYC, Intel Xeon).", "sketches of the reaction's routes from a model of springs, 2 runs: 4 to 5 s each on 2 vCPUs (AMD EPYC).", "searches for saddles and their ends with a learned potential, and not DFT, 2 runs (284 atoms): 70 to 129 s each on one shared H100.", "r²SCAN single point in our DFT code, 8 runs (284 atoms): 30 to 140 s each on 16 vCPUs (AMD EPYC, Intel Xeon).", "r²SCAN relaxation of a reaction's end in our DFT code, 20 runs (281 to 284 atoms): 69 to 211 s each on 16 vCPUs (AMD EPYC, AMD EPYC 9755, Intel Xeon, Intel Xeon 6975P-C).", "r²SCAN elastic band in our DFT code, 7 runs (284 atoms): 650 to 4,274 s each on 16 vCPUs (AMD EPYC, AMD EPYC 9755, Intel Xeon, Intel Xeon 6975P-C).", "HSE06 relaxation in our DFT code (282 atoms): 221 s on 16 vCPUs (AMD EPYC).", "HSE06 single point with a search for lower states in our DFT code (282 atoms): 29 s on one H200.", "HSE06 relaxation of a reaction's end in our DFT code, 2 runs (284 atoms): 299 to 601 s each on 16 vCPUs (AMD EPYC, Intel Xeon).", "HSE06 elastic band in our DFT code (284 atoms): 2,072 s on 32 vCPUs (AMD EPYC).", "HSE06 single point with a search for lower states in our DFT code, 3 runs (284 atoms): 592 to 1,644 s each on 32 vCPUs (AMD EPYC, Intel Xeon).", "HSE06 relaxation of a reaction's end in our DFT code (281 atoms): 15 s on one H100.", "HSE06 single point with a search for lower states in our DFT code (281 atoms): 30 s on one H100.", "HISS single point with a search for lower states in our DFT code, 3 runs (284 atoms): 536 to 1,333 s each on 32 vCPUs (AMD EPYC, Intel Xeon).", "HISS single point with a search for lower states in our DFT code (282 atoms): 53 s on one H200.", "HISS single point with a search for lower states in our DFT code (281 atoms): 45 s on one H100.", "RPBE single point with a search for lower states in our DFT code, 5 runs (281 to 284 atoms): 76 to 174 s each on 16 vCPUs (AMD EPYC, AMD EPYC 9755, AMD EPYC 9R45, Intel Xeon Platinum 8488C).", "r²SCAN+rVV10 single point with a search for lower states in our DFT code, 5 runs (281 to 284 atoms): 80 to 179 s each on 16 vCPUs (AMD EPYC, Intel Xeon).", "r²SCAN displacements of hydrogen in our DFT code, 3 runs (284 atoms): 202 to 248 s each on 16 vCPUs (Intel Xeon).", "search of the reaction's routes with the learned potential PET-MAD (284 atoms): 861 s on 16 vCPUs (Intel Xeon)."]}